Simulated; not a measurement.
{"formula": "Sr2Zn3Ga2", "space_group": "C2/m", "property": "electric field gradients and quadrupole couplings", "method": {"name": "r²SCAN", "program": "dft", "known_error": "In our tests on 74 crystals, 83 quadrupole couplings of various elements lay typically 10% from the measured ones, and within 25% four times in five, though small ones can be far off."}, "notes": ["The gradients are for atoms at rest. Vzz is the tensor's principal value of largest size. A coupling is the size of eQVzz/h, for the isotope's tabulated quadrupole moment Q (Stone, IAEA, INDC(NDS)-0833, 2021). A site's number counts its element's sites in the structure's order."], "caution": "Some of these results are doubtful; see the notes after them.", "values": {"sites": {"Sr": {"Vzz_1e21_V_per_m2": 2.4, "asymmetry": 0.42, "isotope": "87Sr", "quadrupole_coupling_size_MHz": 17.7, "highest_NQR_line_MHz": 2.91}, "Zn1": {"Vzz_1e21_V_per_m2": 5.23, "asymmetry": 0.1, "isotope": "67Zn", "quadrupole_coupling_size_MHz": 15.4, "highest_NQR_line_MHz": 4.61}, "Zn2": {"Vzz_1e21_V_per_m2": 4.85, "asymmetry": 0.97, "isotope": "67Zn", "quadrupole_coupling_size_MHz": 14.3, "highest_NQR_line_MHz": 3.8}, "Ga": {"Vzz_1e21_V_per_m2": 4.39, "asymmetry": 0.05, "Vzz_axis": "at 56° to its shortest bond (to Zn)", "isotope": "69Ga", "quadrupole_coupling_size_MHz": 18.1, "highest_NQR_line_MHz": 9.08}}}, "structure": {"cell": {"a": 11.797, "b": 4.264, "c": 6.94, "beta": 104.52}, "sites": [["Sr", "4i", 0.3227, 0, 0.2703], ["Zn", "2a", 0, 0, 0], ["Zn", "4i", 0.0505, 0, 0.3671], ["Ga", "4i", 0.4007, 0, 0.8179]], "relaxed_in": "r²SCAN", "starting_structure": "a calculated one from the Alexandria database"}, "ground_state": {"method": "r²SCAN", "program": "dft", "energy_above_hull_meV_per_atom": 75, "magnetic_order": "none"}, "notes_on_the_results": {"notes": ["By Löwdin's projections, Ga's p orbital along the axis of Vzz holds 0.83 electrons, and the two across it 1.03 each on average. These counts move charge from anions to cations, so they compare only between sites with like neighbours, and to about 0.03 electron. In our tests such counts followed large changes of a gradient, but not always those of about 10%.", "At Sr, Zn1 and Zn2, a coarser mesh of k-points may change the gradient by up to a quarter, or by 0.04 × 10²¹ V/m² where it is small.", "Where the asymmetry is near 1, Vzz's sign and axis say little."]}, "run_times": {"this_property": ["r²SCAN single point with electric field gradients, 2 runs (7 atoms): 18 s (1,280 k-points) and 32 s (2,400 k-points) on 16 vCPUs (AMD EPYC).", "r²SCAN single point (7 atoms, 576 k-points): 14 s on 16 vCPUs (AMD EPYC).", "Together these used 17 vCPU-minutes."]}}